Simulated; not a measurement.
{"formula": "Zn2GeF8", "space_group": "C2/m", "property": "dielectric response", "method": {"name": "r²SCAN perturbation theory, at 0 K", "program": "dft", "known_error": "In our tests against measurements, in r²SCAN, electronic permittivities of main-group and closed-shell compounds were typically 4% too high (65 crystals), and static ones under 20 were 4% off (85, mostly measured at room temperature)."}, "notes": ["The indices and the reflectance, at normal incidence, hold well below the gap and above the vibrations, and the polarisability is by Clausius and Mossotti's relation. A single permittivity is a mean over directions, and the single index and the reflectance follow from the mean electronic permittivity. The principal indices are listed lowest first, and the birefringence is their spread.", "Tensors have x along a and y in the plane of a and b, and a Born tensor is that of the atom at its site's listed position, with a row for each direction of the field. An element's sites are numbered in the structure's order.", "The listed frequencies are harmonic, at Γ and transverse, with each degenerate set given once. Stability away from Γ wasn't calculated.", "The remaining notes are on the crystal's structure and ground state.", "The gap of a halide in r²SCAN is typically 25 to 35% too narrow, by our tests."], "structure": {"cell": {"a": 8.918, "b": 6.625, "c": 4.235, "beta": 90.51}, "sites": [["Zn", "4i", 0.3775, 0, 0.7498], ["Ge", "2a", 0, 0, 0], ["F", "4i", 0.1582, 0, 0.737], ["F", "4i", 0.3986, 0, 0.2568], ["F", "8j", 0.0961, 0.1926, 0.223]], "relaxed_in": "r²SCAN", "starting_structure": "a calculated one from the Alexandria database"}, "values": {"static_permittivity": 9.38, "electronic_permittivity": 2.34, "ionic_permittivity": 7.04, "refractive_index": 1.53, "principal_refractive_indices": [1.52, 1.534, 1.535], "birefringence": 0.015, "reflectance_below_the_gap": 0.044, "electronic_polarisability_Å3_per_formula_unit": 9.22, "static_permittivity_tensor": [[5.2, 0, -0.74], [0, 7.5, 0], [-0.74, 0, 15.5]], "electronic_permittivity_tensor": [[2.34, 0, -0.02], [0, 2.35, 0], [-0.02, 0, 2.32]], "born_charges_e": [{"site": "Zn", "mean": 2.35, "tensor": [[2.34, 0, -0.01], [0, 2.35, 0], [-0.11, 0, 2.35]]}, {"site": "Ge", "mean": 3.78, "tensor": [[3.87, 0, -0.28], [0, 4.01, 0], [0.05, 0, 3.47]]}, {"site": "F1", "mean": -1.05, "tensor": [[-1.64, 0, 0.35], [0, -0.66, 0], [0.32, 0, -0.85]]}, {"site": "F2", "mean": -1.12, "tensor": [[-1.03, 0, 0.02], [0, -0.72, 0], [0.07, 0, -1.61]]}, {"site": "F3", "mean": -1.04, "tensor": [[-0.8, -0.23, -0.11], [-0.3, -1.49, -0.28], [-0.15, -0.27, -0.81]]}], "infrared_active_frequencies_cm-1": [70, 174, 181, 187, 233, 239, 310, 313, 314, 337, 360, 407, 592, 593, 606], "permittivity_that_each_adds": [3.14, 0.48, 0.63, 0.53, 0.86, 0.28, 0.19, 0.14, 0.02, 0.07, 0.22, 0.07, 0.13, 0.19, 0.12], "other_optical_frequencies_cm-1": [80, 117, 124, 130, 196, 235, 260, 307, 311, 328, 385, 405, 476, 479, 651], "highest_polar_longitudinal_frequency_cm-1": 677}, "ground_state": {"method": "r²SCAN", "program": "dft", "energy_above_hull_meV_per_atom": 64, "magnetic_order": "none"}, "notes_on_the_results": {"notes": ["Of the 7.04 that the ions add to the mean permittivity, 3.14 comes from the vibration at 70 cm⁻¹ (kinetic energy 56% Zn, 27% F and 17% Ge), 0.86 from that at 233 cm⁻¹ (89% F) and 0.63 from that at 181 cm⁻¹ (61% F and 35% Zn). The polar vibrations' mean frequency, weighted by what each adds and taken over inverse squares, is 99 cm⁻¹.", "The lowest optical vibration's kinetic energy is 56% Zn, 27% F and 17% Ge, and the highest one's 99% F.", "The structure's symmetry forbids piezoelectricity."]}, "run_times": {"this_property": ["r²SCAN DFPT Γ-point phonons, permittivity and Born charges with their ground state (11 atoms, 80 k-points, further k-points of its own for the field's response): 34 s on 16 vCPUs (Intel Xeon)."]}}